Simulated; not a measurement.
{"film": "amorphous In–Ga–Zn oxide (In:Ga:Zn = 2:1:3)", "defect": "one H in an oxygen vacancy", "method": "Plane-wave PAW DFT in VASP 6.6.1, with the potentials In_d, Ga_d_GW, Zn, O and H, at 450 eV, in a periodic amorphous cell of about 72 metal atoms, made self-consistent at the one k-point (¼, ¼, ¼). Each run begins with a rough one in PBEsol, which in a charged cell gives a BRMIX warning, as it starts from neutral atoms. Every run is a single point at a structure that r²SCAN relaxed in our DFT code, in a cell that a learned potential had quenched. A defect's structure is a minimum from a search about one site. It needn't be the lowest there, nor its charge the stable one. The cell has one defect for about 100 O, and a uniform background cancels any charge. Its O are matched to the perfect film's by the least movement, which also names any vacant site, and a distance from the defect is from the nearest of that site and its H. r²SCAN and LAK are meta-GGAs, and HSE06 is a screened hybrid. A shift is a core electron's binding energy, as XPS sees it, less its element's mean in the perfect cell. An initial-state shift has no hole, and is that of the depth of r²SCAN's 1s level, for the metals too. A shift with the hole comes from the cost in total energy of taking an electron from one atom's O 1s, In 3d, Ga 2p or Zn 2p shell and out of the cell, while the valence electrons relax, without spin, and the atoms and the other core electrons are held. That cost less the 1s level's depth is set against its mean over eight O, or two atoms of that metal, drawn at random from the perfect cell, and the difference is added to the initial-state shift. A defect's cell is aligned with the perfect one on the levels of the half of the atoms that lie furthest from the defect. The atoms described are any hydroxyl's O, the nearest metal to any H on metal and, where electrons are trapped, the nearby metal or pair of metals whose spheres gain most s electrons in r²SCAN. Beside an H, those must also match the metals that hold the electrons in our DFT code. If that leaves no O or no metal, the most changed one is added, which is that within 4 Å whose 1s level the defect moves most, up or down. In, Ga and Zn count as bonded to O within 2.65, 2.35 and 2.5 Å, and to H within 2.45, 2.2 and 2.25, and H to O within 1.3.", "film's_making": "The film is modelled by 7 cubic, periodic and stoichiometric cells of 162 atoms, with no surface and no hydrogen of their own. A learned potential cooled each from a melt, at 10 K/ps from 1,900 to 700 K, at no pressure. 3 more of this film's cells were dropped for beginning to crystallise. r²SCAN relaxed the cells to zero pressure, though a cube keeps a shear stress of about 1 GPa, and aged them: it put a vacancy (neutral, and +2) or a proton at each O, or a hydride beside each metal atom, relaxed, undid that and relaxed again, and kept any form that was over 0.04 eV lower with no O–O or metal–metal bond. A wider search can still find lower ones. A sputtered or ALD film isn't made so, and its structure may differ.", "known_errors": "An initial-state shift can have the wrong sign beside a defect: in our first 450 or so defects, r²SCAN's hole added 0.4 to 1.0 eV at a hydroxyl, and took 0.3 to 1.0 eV from a metal with trapped electrons, 0.2 ± 0.1 from a hydride's metal and 0.1 ± 0.2 from an O beside a vacancy. Beside a charged defect that was alone, with no free carriers, the shifts would be roughly 0.2 eV higher for each positive charge and lower for each negative one, which can be 100% of them, and that isn't added. The few drawn atoms leave the zero of the shifts with a hole unsure by about 0.04 eV, or 8% of a shift of 0.5 eV. In five defects' cells, a cutoff of 600 eV or four k-points moved r²SCAN's shifts by at most 0.01 eV, or 2% of their mean size. Between gases, such shifts were within about 5% of those of PySCF with all electrons, though each metal had only two or three gases. No larger cell was tried, and no second code has repeated a film.", "lab_check": "Against hydroxyls' measured O 1s shifts in eight crystalline hydroxides and oxyhydroxides, r²SCAN's were 14% (0.16 eV) off on average, mostly too small, which passes our bar of 25%. LAK's and HSE06's were 12% off. In amorphous InGaZnO₄, ZnGa₂O₄ and ZnAl₂O₄, seven separations of O 1s from a metal's line, less the same in that metal's own oxide, were 92% (0.23 eV) off in r²SCAN, which misses that bar, though the sources themselves scatter by 0.1 to 0.3 eV. The shifts of metal–metal bonds in GaSe and InSe had the right sign and were 33% too small, but are too few for a test. No shift at a vacancy or a hydride was checked.", "series": "XPS shifts: single H atoms in oxygen vacancies in amorphous In–Ga–Zn oxide (In:Ga:Zn = 2:1:3)", "cell": {"name": "cell 4, site 117", "atoms_with_no_defect": "In24 Ga12 Zn36 O90", "side_Å": 12.63, "film's_density_g/cm³": 6.06}, "charge": "+1", "hydrogen_is": "H on metal", "metals_about_the_vacant_site_in_the_perfect_film": "In2Zn2", "atoms_within_4_Å_of_the_defect_or_described_below,_by_their_numbers_in_this_cell,_xyz_in_Å": "the vacant site: 0.47 0.05 0.37; H 161: 0.00 0.00 0.00; Zn 65: 1.15 0.33 -1.29; In 17: -1.35 -0.05 1.25; In 20: 1.19 2.18 1.46; O 88: 2.07 1.82 -0.49; O 77: -0.07 -1.26 2.54; Zn 39: 1.18 -2.29 1.41; O 127: -0.52 1.44 2.51; O 134: -0.15 1.09 -2.56; O 100: -0.01 -2.85 0.17; O 128: -2.59 1.20 -0.02; O 129: 2.27 0.72 2.56; O 117: 1.26 -1.26 -2.32; In 4: -1.35 2.48 -1.36; O 73: -0.07 3.29 0.20; Zn 49: 1.00 -2.96 -1.49; Zn 46: -0.37 -0.70 -3.49; In 21: 0.72 0.19 3.95; O 125: -2.80 -1.35 2.15; O 96: 2.77 -2.28 2.33; O 152: -2.35 -1.05 -2.84; Zn 71: 3.93 1.80 -0.03; Zn 70: 1.33 3.57 -1.27", "about_this_form": ["The perfect film here is a lower form of the cell, to which the search for this defect led, though the drawn atoms are the first form's."], "atoms": [{"line": "O 1s of atom 77", "is": "the most changed O within 4 Å", "neighbours_(and_how_many_O_each_metal_has)": "Zn at 1.98 Å (3 O), In at 2.09 Å (5 O), In at 2.18 Å (6 O), In at 2.18 Å (4 O)", "from_the_defect_Å": 2.59, "in_the_perfect_film": "Zn at 2.00 Å (4 O), In at 2.06 Å (5 O), In at 2.15 Å (6 O), In at 2.24 Å (5 O)", "moved_from_there_Å": 0.22, "initial-state_shift_in_r²SCAN_eV": 0.02, "of_which_the_change_from_the_perfect_film_eV": 0.39, "shift_with_the_hole_eV": {"r²SCAN": 0.07, "LAK": 0.06, "HSE06": 0.11}}, {"line": "Zn 2p of atom 65", "is": "the nearest metal to an H on metal", "neighbours": "O at 1.90, 1.92 and 1.97 Å; H at 1.76 Å; nearest metal Zn at 2.87 Å", "from_the_defect_Å": 1.76, "in_the_perfect_film": "O at 1.92, 1.95, 1.96 and 1.98 Å; nearest metal Zn at 2.87 Å", "moved_from_there_Å": 0.14, "initial-state_shift_in_r²SCAN_eV": 0.72, "of_which_the_change_from_the_perfect_film_eV": 0.88, "shift_with_the_hole_eV": {"r²SCAN": 0.31, "LAK": 0.25, "HSE06": 0.36}}], "other_atoms_within_4_Å": {"columns": "the atom (and its neighbours), its distance from the defect in Å, its initial-state shift in r²SCAN, and the change in that from the perfect film, in eV", "rows": ["In 17 (4 O and 1 H, was 5 O) 1.84 0.70 0.28", "In 20 (5 O, was 6 O) 2.50 0.25 0.36", "O 88 (InZn3) 2.54 0.75 0.39", "Zn 39 (3 O, was 4 O) 2.65 0.79 0.89", "O 127 (In3Zn) 2.74 0.36 0.28", "O 134 (In2Zn2) 2.78 -0.12 0.09", "O 100 (Zn3) 2.85 -0.32 0.34", "O 128 (In3Zn) 2.85 0.76 -0.01", "O 129 (In3Zn) 2.91 -0.28 0.09", "O 117 (Zn4) 2.93 0.11 0.15", "In 4 (6 O) 3.14 -0.15 0.07", "O 73 (In2Zn2) 3.29 0.15 0.15", "Zn 49 (4 O) 3.46 -0.20 -0.01", "Zn 46 (4 O) 3.58 0.62 0.04", "In 21 (6 O) 3.59 -0.20 0.13", "O 125 (In2Zn2) 3.78 0.93 0.09", "O 96 (InZn3) 3.81 0.63 0.22", "O 152 (InGaZn2) 3.83 0.93 -0.01", "Zn 71 (4 O) 3.90 0.09 0.01", "Zn 70 (4 O) 3.98 0.33 0.18"]}, "initial-state_shifts_in_r²SCAN_of_the_cell's_89_O": {"mean_change_from_the_perfect_film_of_the_12_within_4_Å_eV": 0.18, "greatest_eV": {"here": 0.93, "at_the_same_sites_in_the_perfect_film": 0.94}, "number_over_+0.8_eV": {"here": 2, "at_the_same_sites_in_the_perfect_film": 2}}, "rough_addition_to_the_shifts_beside_the_defect_if_it_were_alone,_with_no_background_or_free_carriers,_as_a_point_charge_in_the_film's_calculated_static_permittivity_eV": 0.18, "mean_seconds_for_one_hole_on_16_vCPUs,_with_the_last_two_starting_from_r²SCAN's_orbitals": {"the start in PBEsol": 252, "r²SCAN": 416, "LAK": 512, "HSE06": 3218}, "run_times": ["r²SCAN ground state, with core levels and field gradients, in VASP, 2 runs (162 atoms): 495 to 825 s each on 16 vCPUs (AMD EPYC).", "single points with a core hole in r²SCAN, then LAK, then HSE06, in VASP, 2 runs (162 atoms): 4,167 to 4,637 s each on 16 vCPUs (AMD EPYC).", "LAK ground state, with core levels and field gradients, in VASP (162 atoms): 591 s on 16 vCPUs (Intel Xeon).", "HSE06 ground state, with core levels and field gradients, in VASP (162 atoms): 3,030 s on 16 vCPUs (AMD EPYC)."]}